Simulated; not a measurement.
{"formula": "CaHfS3", "space_group": "Pnma", "property": "point defect", "of": {"defect": "interstitial Hf"}, "method": {"name": "DD-RSH-CAM supercell at one k-point, with the atoms held where r²SCAN left them after a search in PBEsol, and corrected for its size", "program": "VASP 6.6.1, with our DFT code for the band gap and the permittivities, and pydefect 0.10.1 for the correction", "known_error": "This sort of defect wasn't checked systematically, but donors' levels deeper than 0.1 eV were 0.4 eV from measured ones on average, and anion vacancies' 0.2 eV."}, "notes": ["Charges from +4 to 0 were calculated, in a supercell of 60 atoms whose images lie 9.6 Å apart. There, at one mean-value k-point, away from Γ, VASP relaxed 14 defect structures with PBEsol, and then, with r²SCAN, the best at each charge that the defect held. A relaxation stops, often at its first step in the second functional, once it is predicted to gain under 4 meV more in the first or 8 meV in the second, and that gain is counted. One that runs out of steps may have up to 50 meV left. The size correction (after Kumagai and Oba) uses a static permittivity of 32 to 34 by axis.", "VASP then ran DD-RSH-CAM on six of the defect's structures and on the perfect cell, with the atoms held. Those are the states that were stable in r²SCAN or might become so, with any other spin that lay lowest in PBEsol but that neither of the two could hold, and the hybrid hasn't tested any other charge. The valence-band top is the perfect cell's highest level, moved by r²SCAN's step from its k-point to the true top, and the gap of 2.6 eV is DD-RSH-CAM's by our DFT code. These values leave out spin–orbit coupling, which narrows the ground state's gap by 0.06 eV. DD-RSH-CAM's share of exact exchange falls from 100% at short range to 13% at long range, which is the inverse of the crystal's electronic permittivity, and is half way between at 0.4 Å. Where a band edge is made of d levels whose shell isn't full, DD-RSH-CAM's gap can be far too wide: by 1 to 3 eV in the monoxides from MnO to NiO (Liu et al., 2020, J. Phys.: Condens. Matter 32, 015502). In our tests it is 0.7 eV too wide in TiO₂, whose shell is empty, and in LiCoO₂, whose cobalt has no moment, it is 6.5 eV where HSE06 gives 4.2.", "Each charge's spin was chosen at a k-point that splits degenerate levels, and in PBEsol unless another came close there, so a higher one may be the true one. Only its likeliest places were calculated, so a lower one may have been missed. Only the nearest neighbours are listed, so longer bonds may be left out.", "The remaining notes are on the crystal's structure and ground state.", "The gap in r²SCAN is typically 20 to 30% too narrow, by our tests."], "caution": "Some of these results are doubtful; see the notes after them.", "values": {"host_band_gap_eV": 2.58, "stable_charges": [4, 3, 2, 1, 0], "further_charges_may_be_stable": true, "transition_levels": [{"charges": "+4/+3", "above_valence_band_eV": 1.76, "below_conduction_band_eV": 0.82}, {"charges": "+3/+2", "above_valence_band_eV": 1.95, "below_conduction_band_eV": 0.63}, {"charges": "+2/+1", "above_valence_band_eV": 2.27, "below_conduction_band_eV": 0.3}, {"charges": "+1/0", "above_valence_band_eV": 2.51, "below_conduction_band_eV": 0.07}]}, "structure": {"cell": {"a": 6.999, "b": 9.562, "c": 6.533}, "sites": [["Ca", "4c", 0.0908, 0.25, 0.4681], ["Hf", "4a", 0, 0, 0], ["S", "4c", 0.4672, 0.25, 0.622], ["S", "8d", 0.1911, 0.5616, 0.6841]], "relaxed_in": "r²SCAN", "starting_structure": "a calculated one from the Materials Project"}, "ground_state": {"method": "r²SCAN", "program": "our DFT code", "energy_above_hull_meV_per_atom": 30, "magnetic_order": "none"}, "notes_on_the_results": {"notes": ["As the Fermi level rises through the gap, the defect's charge goes from +4 to +3, then +2, then +1, then 0. (+4/+3) lies 1.76 eV above the valence-band top and 0.82 eV below the conduction-band bottom. (+3/+2) lies 1.95 eV above the valence-band top and 0.63 eV below the conduction-band bottom. (+2/+1) lies 2.27 eV above the valence-band top and 0.30 eV below the conduction-band bottom. (+1/0) lies 2.51 eV above the valence-band top and 0.07 eV below the conduction-band bottom. No negative state was found to be stable in the gap.", "Counting from the valence-band top, the study from r²SCAN's energies, in HSE06's gap of 2.3 eV, has (+4/+3) at 1.57 eV; (+3/+2) unsettled at 1.86 eV; (+2/+1) at 2.13 eV; (+1/0) at 2.32 eV. That puts (+4/+3) 0.77 eV, (+2/+1) 0.21 eV and (+1/0) 0.02 eV below HSE06's conduction-band bottom. That study's energy at a charge of +3 isn't plain r²SCAN's, whose self-interaction tends to spread a carrier. The trapped electron's energy is taken from its orbital, as calculated in the same structure without that carrier. Not all of that study's levels are settled.", "At a charge of +4, it has 4 S at 2.32 to 2.51 Å, and one Ca atom has moved 0.7 Å away from it. At a charge of +3, with one unpaired electron and 78% of the atoms' spin on two Hf, it has 5 S at 2.37 to 2.84 Å. At a charge of +2, it has 5 S at 2.37 to 2.67 Å, and one Ca atom has moved 0.7 Å away from it. At a charge of +1, with one unpaired electron and 69% of the atoms' spin on two Hf, it has 5 S at 2.42 to 2.83 Å, and one Ca atom has moved 0.7 Å away from it. At a charge of 0, it has 5 S at 2.43 to 2.86 Å, and one Ca atom has moved 0.7 Å away from it.", "With self-interaction taken out, the study in r²SCAN traps an electron 0.77 eV from the conduction-band bottom, at a charge of +3. Methods can differ by half an eV or more on such a carrier, even on one structure.", "Where Hf has a partly filled d or f shell, its levels are less sure, since its structures and spins come from semilocal functionals, and a hybrid too can misplace such a shell. No run was made at a negative charge, since the search stops where PBEsol shows no level of the defect's own for more electrons, so such a state isn't ruled out.", "In r²SCAN another spin lay about as low at a charge of +2. The hybrid may not have been run with that spin, so such a charge may be more stable than it seems here.", "The charges +3 and +1 are stable by 0.12 eV at most, which is within this method's error, so they may not all be stable."]}, "run_times": {"this_property": ["Our DFT code, r²SCAN DFPT permittivity and Born charges with their ground state (20 atoms, 36 k-points, further k-points of its own for the field's response): 1.8 min on 16 vCPUs (AMD EPYC).", "Our DFT code, RPA@r²SCAN dielectric matrix at one q-point with its ground state (20 atoms, 2 k-points, 1,824 empty bands, 150 eV screening cutoff): 75 s on 16 vCPUs (AMD EPYC).", "Our DFT code, DD-RSH-CAM single point (20 atoms, 24 k-points): 2.2 min on 16 vCPUs (AMD EPYC).", "Our DFT code, DD-RSH-CAM's screened stand-in single point with band energies (20 atoms, 24 k-points, bands at 4 k-points): 3.8 min on 16 vCPUs (AMD EPYC).", "Our DFT code, r²SCAN single point (20 atoms, 24 k-points): 15 s on 4 vCPUs (AMD EPYC).", "Our DFT code, HSE06 single point with band energies (20 atoms, 24 k-points, bands at 4 k-points): 3.3 min on 16 vCPUs (AMD EPYC).", "Our DFT code, r²SCAN single point with band energies (20 atoms, 54 k-points, bands at 4 k-points): 21 s on 4 vCPUs (AMD EPYC).", "Our DFT code, r²SCAN DFPT Γ-point phonons, permittivity and Born charges with their ground state (20 atoms, 36 k-points, further k-points of its own for the field's response): 2.5 min on 16 vCPUs (AMD EPYC).", "pydefect, finite-size charge corrections, 29 runs: 2 to 6 s each on 4 vCPUs (AMD EPYC), summing to 88 s.", "Its runs, timed or not, include those on the perfect crystal, and the semilocal search for the defect's structures."]}}